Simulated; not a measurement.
{"formula": "Cs4Au2BiP", "space_group": "Amm2", "property": "spin–orbit splittings at the band edges", "method": {"name": "r²SCAN with spin–orbit coupling", "program": "dft", "known_error": "In our tests on 11 semiconductors with no atom heavier than tellurium, r²SCAN's split-off energies were typically 5% under the measured ones (in Carrier and Wei, arXiv:cond-mat/0403409), while its gaps are usually too narrow, and its spin splittings have had only one test against measurement (Sakano et al., arXiv:1205.3005)."}, "notes": ["The bands, and so the gap, were made self-consistent with spin–orbit coupling, with no atom moved.", "Coordinates of k are in the reciprocal axes of the conventional cell.", "The remaining notes are on the crystal's structure and ground state.", "With spin–orbit coupling a gap in r²SCAN+rVV10 is usually too narrow, so it needn't be nearer the real one than the gap without."], "caution": "The crystal's structure or ground state is in some doubt; see the notes after the results.", "structure": {"cell": {"a": 6.964, "b": 11.316, "c": 7.759}, "sites": [["Cs", "4d", 0, 0.1637, 0], ["Cs", "4e", 0.5, 0.1736, 0.3331], ["Au", "4c", 0.2795, 0, 0.6972], ["Bi", "2a", 0, 0, 0.4457], ["P", "2b", 0.5, 0, 0.9307]], "relaxed_in": "r²SCAN+rVV10", "starting_structure": "a calculated one from the Open Quantum Materials Database"}, "values": {"r²SCAN_gap_without_the_coupling_eV": 1.16, "r²SCAN_gap_with_the_coupling_eV": 1.04, "valence_top_at": "Γ", "conduction_bottom_at": "near k = (0.02, 0.5, 0.5)", "valence_spin_splitting_meV": 0, "valence_spin_splitting_coefficient_α_eV_Å": 0.15, "conduction_spin_splitting_meV": 8, "conduction_spin_splitting_coefficient_α_eV_Å": 0.21}, "ground_state": {"method": "r²SCAN+rVV10", "program": "dft", "energy_above_hull_meV_per_atom": 18, "magnetic_order": "none"}, "notes_on_the_results": {"notes": ["Without the coupling, neither edge is a threefold level that lies clear of the other bands, so no split-off energy is given.", "Spins at the valence edge: the band's two branches lie within 1 meV of each other. Near Γ they part by 2αk, with a linear coefficient α of 0.15 eV Å along [0 1 0], 0.07 along [1 0 0], and next to nothing at right angles to both. The spins mix Rashba's pattern with Dresselhaus's. Their component along any one axis makes up at most 86% of their squared length, with each direction of k weighted by its splitting squared. Rashba's pattern makes up 85% of the spins' squared length, with the same weights.", "Spins at the conduction edge: the band's two branches lie 7.9 meV apart. The edge lies 0.019 Å⁻¹ from the zone-boundary point k = (0, 0.5, 0.5), where time reversal makes them meet, and 1.5 meV lower than the band there. Near that point they part by 2αk, with a linear coefficient α of 0.21 eV Å along [1 0 0], 0.11 along [0 2 −3], and next to nothing at right angles to both. The spins circle round the point at right angles to k, in Rashba's pattern. Their component along any one axis makes up at most 78% of their squared length, with each direction of k weighted by its splitting squared. The points that are equivalent to it, or nearly, have other axes, and over them all the share is 39%. Rashba's pattern makes up 91% of the spins' squared length, with the same weights.", "The remaining notes are on the crystal's structure and ground state.", "Spin–orbit coupling narrows the gap in r²SCAN+rVV10 little, if at all. In our tests on such compounds of Pb, Bi or Po, that gap was typically 20 to 30% narrower than HSE06's, which may itself be too wide."]}, "run_times": {"this_property": ["r²SCAN single point, 2 runs (8 atoms): 10 s (36 k-points) and 17 s (144 k-points) on 4 vCPUs (Intel Xeon).", "r²SCAN single point with band energies, 2 runs (8 atoms, 36 k-points): 19 s (bands at 20 k-points) and 29 s (bands at 56 k-points) on 4 vCPUs (Intel Xeon).", "r²SCAN+SOC single point with band energies (8 atoms, 36 k-points, with a search for the band edges over many further k-points): 44 s on 16 vCPUs (Intel Xeon).", "Together these used 17 vCPU-minutes."]}}